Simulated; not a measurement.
{"formula": "SrPt3In6", "space_group": "P2_1/m", "property": "relaxed structure and formation energy", "method": {"name": "r²SCAN", "program": "our DFT code", "known_error": "On alloys and other crystals with few anions or none in our tests, it missed measured formation enthalpies by 0.05 eV per atom and volumes by 1.5% on average. Its competing phases and elements may have used any of our builds. Put on one zero, their energies agreed within 0.13 meV per atom in nine of ten, but about one magnetic run in fifty ended in another state."}, "notes": ["A learned potential took the relaxation's first steps, and DFT finished it. No distortion of lower symmetry was looked for, except any that an order of spins or orbitals brings, so the crystal may be unstable against one.", "The values with spin–orbit coupling rest on a further run, with no atom moved. All the others leave it out. In our tests on six compounds, our DFT code and VASP differed by 0.01 eV per atom on average in the coupling's effect on the formation energy.", "The hull is built from a list of measured and predicted phases of these elements, in the same method. Most of those were relaxed by a learned potential and then loosely by DFT, which in a few left the potential's cell as it was.", "In our tests the cohesive energies of 22 transition metals missed by 0.4 eV per atom on average, and a compound carries its elements' errors in proportion.", "The states at the Fermi level are averaged over about 0.1 eV.", "A label such as Pt1 counts that element's sites, in the structure's order.", "The formation energy is relative to fcc Sr (ferromagnetic in r²SCAN, unlike the real metal; the moments lower that metal by about 8 meV per Sr atom), fcc Pt and tetragonal In.", "Our list of phases has no other structure of this formula, so none was compared."], "values": {"formation_energy_eV_per_atom": -0.622, "energy_above_hull_meV_per_atom": 63, "cohesive_energy_eV_per_atom": 3.94, "band_gap_eV": 0.0, "states_at_fermi_level_per_eV_per_atom": 0.42, "unenhanced_sommerfeld_coefficient_mJ_per_K2_per_mol_of_atoms": 1.0, "density_g_per_cm3": 9.67, "volume_Å3_per_atom": 23.39, "magnetic_order": "none", "formation_energy_with_spin_orbit_eV_per_atom": -0.604, "band_gap_with_spin_orbit_eV": 0.0, "states_at_fermi_level_with_spin_orbit_per_eV_per_atom": 0.42, "dimensions_of_bonding": 3, "is_polar": false, "nearest_neighbours_Å": {"Pt–In": 2.66, "Sr–In": 3.33}, "neighbours": {"Sr": "9 In at 3.33 to 3.78 Å and 4 Pt (2 at 3.41 and 2 at 3.86 Å)", "Pt1": "7 In at 2.69 to 2.84 Å and 2 Sr at 3.41 Å", "Pt2": "7 In at 2.66 to 2.80 Å", "Pt3": "7 In at 2.76 to 2.91 Å and 2 Sr at 3.86 Å", "In1": "3 Pt (2 at 2.77 and 1 at 2.78 Å), 3 In (2 at 3.11 and 1 at 3.27 Å) and 3 Sr (1 at 3.33 and 2 at 3.53 Å)", "In2": "4 Pt (1 at 2.66, 1 at 2.69 and 2 at 2.80 Å) and 5 In (2 at 3.23, 1 at 3.25 and 2 at 3.42 Å)", "In3": "4 Pt (1 at 2.70, 2 at 2.76 and 1 at 2.91 Å) and 6 In at 3.06 to 3.33 Å", "In4": "3 Pt (2 at 2.72 and 1 at 2.78 Å), 4 In (1 at 3.20, 1 at 3.25 and 2 at 3.33 Å) and 2 Sr at 3.44 Å", "In5": "4 Pt (1 at 2.71, 1 at 2.77 and 2 at 2.81 Å), 6 In at 3.11 to 3.23 Å and 1 Sr at 3.61 Å", "In6": "3 Pt (1 at 2.73 and 2 at 2.84 Å), 6 In at 3.12 to 3.42 Å and 3 Sr (2 at 3.49 and 1 at 3.78 Å)"}, "shortest_distances_of_other_pairs_Å": {"Pt–Pt": 3.95}, "lowest_mixture_of_other_formulas": [{"formula": "PtIn2", "space_group": "Fm-3m", "share_of_atoms": 0.6, "formation_energy_eV_per_atom": -0.608, "structure_is_from": "the Materials Project"}, {"formula": "SrPtIn2", "space_group": "Cmcm", "share_of_atoms": 0.4, "formation_energy_eV_per_atom": -0.8, "structure_is_from": "the Materials Project"}], "energy_above_that_mixture_meV_per_atom": 63}, "structure": {"cell": {"a": 10.126, "b": 4.443, "c": 10.441, "beta": 95.21}, "sites": [["Sr", "2e", 0.082, 0.25, 0.2247], ["Pt", "2e", 0.1287, 0.25, 0.6535], ["Pt", "2e", 0.4887, 0.25, 0.343], ["Pt", "2e", 0.7057, 0.25, 0.979], ["In", "2e", 0.1574, 0.25, 0.9206], ["In", "2e", 0.367, 0.25, 0.5582], ["In", "2e", 0.4486, 0.25, 0.0834], ["In", "2e", 0.6608, 0.25, 0.7127], ["In", "2e", 0.7277, 0.25, 0.2451], ["In", "2e", 0.8857, 0.25, 0.516]], "relaxed_in": "r²SCAN", "before_relaxation": {"source": "a calculated one from the Alexandria database", "space_group": "P2_1/m", "cell": {"a": 10.104, "b": 4.483, "c": 10.535, "beta": 94.48}, "sites": [["Sr", "2e", 0.0875, 0.25, 0.2317], ["Pt", "2e", 0.1241, 0.25, 0.6582], ["Pt", "2e", 0.4921, 0.25, 0.3425], ["Pt", "2e", 0.7124, 0.25, 0.9752], ["In", "2e", 0.1458, 0.25, 0.9252], ["In", "2e", 0.3638, 0.25, 0.5567], ["In", "2e", 0.4449, 0.25, 0.0824], ["In", "2e", 0.6588, 0.25, 0.7099], ["In", "2e", 0.7309, 0.25, 0.24], ["In", "2e", 0.8833, 0.25, 0.5129]]}}, "notes_on_the_results": {"notes": ["No lower state came from starting with parallel or opposed spins."]}, "run_times": {"relaxation_and_ground_state": ["The learned potential PET-MAD, first guess at the structure, which DFT may not use (20 atoms): 11 s on 4 vCPUs (Intel Xeon).", "Our DFT code, r²SCAN single point (20 atoms, 24 k-points, spin-polarised): 43 s on 4 vCPUs (Intel Xeon).", "Our DFT code, r²SCAN single point, 11 runs (20 atoms): from 12 s (72 k-points, light settings) to 48 s (72 k-points, spin-polarised, light settings) on 16 vCPUs (Intel Xeon), summing to 4.7 min.", "Our DFT code, r²SCAN relaxation (20 atoms, 84 k-points, 6 steps): 37 s on 16 vCPUs (Intel Xeon).", "Our DFT code, r²SCAN single point with band energies (20 atoms, 108 k-points, bands at 166 k-points): 1.8 min on 16 vCPUs (Intel Xeon).", "Our DFT code, r²SCAN single point with density of states (20 atoms, 48 k-points, 384-point k-mesh for the density of states): 46 s on 16 vCPUs (Intel Xeon).", "Our DFT code, r²SCAN+SOC single point with density of states (20 atoms, 48 k-points, 384-point k-mesh for the density of states): 2.5 min on 16 vCPUs (Intel Xeon).", "Together these used 2.8 vCPU-hours."]}}